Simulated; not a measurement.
{"formula": "Ag2CuAsSe4", "space_group": "I-4", "property": "point defect", "of": {"defect": "Se vacancy"}, "method": {"name": "HSE06 supercell at one k-point, with the atoms held where r²SCAN+rVV10 left them after a search in PBEsol, and corrected for its size", "program": "VASP 6.6.1, with our DFT code for the band gap and the permittivities, and pydefect 0.10.1 for the correction", "known_error": "Seven anion vacancies' levels were 0.5 eV from measured ones on average; those tests had no host whose gap r²SCAN closes."}, "notes": ["VASP then ran HSE06 on one of the defect's structures and on the perfect cell, with the atoms held. Those are the states that were stable in r²SCAN or might become so, and the hybrid hasn't tested any other charge. The valence-band top is the perfect cell's highest level, moved by r²SCAN's step from its k-point to the true top, and the gap of 0.4 eV is HSE06's by our DFT code.", "The remaining notes are on the crystal's structure and ground state.", "r²SCAN+rVV10 puts Cu's and Ag's filled d levels too high, so such a compound's gap is typically 0.6 to 1.1 eV too narrow, and can close."], "caution": "Some of these results are doubtful; see the notes after them.", "values": {"host_band_gap_eV": 0.41, "stable_charges": [0], "further_charges_may_be_stable": true, "transition_levels": []}, "structure": {"cell": {"a": 5.946, "c": 10.825}, "sites": [["Ag", "2a", 0, 0, 0], ["Ag", "2c", 0, 0.5, 0.25], ["Cu", "2b", 0, 0, 0.5], ["As", "2d", 0, 0.5, 0.75], ["Se", "8g", 0.214, 0.2524, 0.622]], "relaxed_in": "r²SCAN+rVV10", "starting_structure": "a calculated one from the Alexandria database"}, "ground_state": {"method": "r²SCAN+rVV10", "program": "our DFT code", "energy_above_hull_meV_per_atom": 35, "magnetic_order": "none"}, "notes_on_the_results": {"notes": ["Charges from +2 to 0 were calculated, in a supercell of 48 atoms whose images lie 10.8 Å apart. There, at one mean-value k-point, away from Γ, VASP relaxed six defect structures with PBEsol, and then, with r²SCAN+rVV10, the best at each charge that the defect held. A relaxation stops, often at its first step in the second functional, once it is predicted to gain under 4 meV more in the first or 8 meV in the second, and that gain is counted. One that runs out of steps may have up to 50 meV left. The size correction (after Kumagai and Oba) uses a static permittivity taken as 18.1. In our DFT code's perturbation theory with r²SCAN a polar vibration is too near zero in frequency to fix the permittivity, and that vibration is taken as real and very soft. That functional gives this crystal next to no gap, so the permittivity is a rough one, from a coarse k-mesh that avoids the points of high symmetry.", "The defect is neutral at every Fermi level, with no level found in the gap. No positive state was found to be stable in the gap. No negative state was found to be stable in the gap.", "Counting from the valence-band top, the study from r²SCAN+rVV10's energies, in the same gap, has no level in the gap.", "At a charge of 0, its nearest Cu (at first 2.37 Å away) moves about 0.7 Å outwards, its nearest As (at first 2.39 Å away) moves about 0.3 Å inwards, and its 2 nearest Ag (at first 2.61 to 2.66 Å away) move about 0.7 Å outwards.", "No run was made at a negative charge, since the search stops where PBEsol shows no level of the defect's own for more electrons, so such a state isn't ruled out.", "In r²SCAN+rVV10 the crystal's bands meet or nearly do, so its step to the valence-band top is rough."]}, "run_times": {"this_property": ["Our DFT code, r²SCAN single point, 2 runs (8 atoms): 11 s (4×4×4 k-mesh) and 22 s (200 k-points) on 4 vCPUs (AMD EPYC).", "Our DFT code, r²SCAN single point with band energies, 4 runs (8 atoms, 128 k-points): from 17 s (bands at 18 k-points) to 35 s (bands at 97 k-points) on 4 vCPUs (AMD EPYC), summing to 89 s.", "Our DFT code, r²SCAN single point with band energies (8 atoms, 128 k-points, bands at 571 k-points): 33 s on 16 vCPUs (AMD EPYC).", "Our DFT code, HSE06 single point with band energies, 2 runs (8 atoms, 75 k-points, bands at 3 k-points): 72 to 76 s each on 16 vCPUs (Intel Xeon).", "Our DFT code, HSE06 single point (8 atoms, 75 k-points): 43 s on 16 vCPUs (Intel Xeon).", "Our DFT code, r²SCAN single point with band energies (8 atoms, 5×5×5 k-mesh, bands at 4 k-points): 7 s on 4 vCPUs (AMD EPYC).", "Our DFT code, r²SCAN DFPT permittivity and Born charges with their ground state (8 atoms, 4×4×4 k-mesh): 4.2 min on 16 vCPUs (Intel Xeon).", "Our DFT code, r²SCAN DFPT Γ-point phonons with their ground state (8 atoms, 4×4×4 k-mesh): 12 min on 16 vCPUs (Intel Xeon).", "pydefect, finite-size charge corrections, 3 runs: 2 s each on 4 vCPUs (AMD EPYC), summing to 6 s.", "Its runs, timed or not, include those on the perfect crystal, and the semilocal search for the defect's structures."]}}